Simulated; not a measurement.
{"formula": "CsSnCl3", "space_group": "Pm-3m", "property": "the gap in a hybrid whose exact exchange follows the crystal's screening at every distance", "method": {"name": "a range-separated dielectric-dependent hybrid, starting from the crystal as relaxed in r²SCAN+rVV10", "program": "dft", "run_in": "DD-RSH-CAM with spin–orbit coupling", "in_general": "DD-RSH-CAM (Chen et al., 2018, Phys. Rev. Materials 2, 073803) has full exact exchange at short range, and at long range a share 1/ε∞, by r²SCAN. Elements beyond Ni bring spin–orbit coupling, except beside some lanthanides. Zero-point motion is omitted. On 37 semiconductors without O or Cu, at measured cells, its mean error was 0.16 eV, and plain HSE06's 0.22. Many oxides' gaps are 0.5 to 1 eV too wide. The DFT code gives the permittivity, the screening and the levels. Our own scripts fit the range, and find the band edges, taking levels between the k-mesh's points from a like hybrid of shorter range."}, "notes": ["The share at long range is the inverse of the electronic permittivity, which by perturbation theory in r²SCAN is 5.17."], "structure": {"cell": {"a": 5.521}, "sites": [["Cs", "1a", 0, 0, 0], ["Sn", "1b", 0.5, 0.5, 0.5], ["Cl", "3c", 0, 0.5, 0.5]], "relaxed_in": "r²SCAN+rVV10", "starting_structure": "a calculated one from the Materials Project"}, "values": {"band_gap_by_DD-RSH-CAM_in_eV": 1.2, "excess_of_the_least_direct_gap_over_the_band_gap_by_DD-RSH-CAM_in_eV": 0, "electronic_permittivity_by_r²SCAN": 5.17, "inverse_range_of_the_screening_in_Å⁻¹": 1.09}, "notes_on_the_results": {"notes": ["The DFT code calculated the crystal as relaxed in r²SCAN+rVV10, with no atom moved, and made its orbitals self-consistent in the dielectric-dependent hybrid DD-RSH-CAM. Here its share of exact exchange falls from 100% at short range to 19.3% at long range, and the rest is PBE's. The share is half way down when two electrons are 0.44 Å apart.", "The inverse range, μ = 1.09 Å⁻¹, is fitted to the screening, as calculated at 738 wavevectors in the random-phase approximation on r²SCAN's bands.", "Band gap in DD-RSH-CAM, with spin–orbit coupling: 1.20 eV, direct, at R. Without the coupling the band gap is 1.54 eV."]}, "run_times": {"this_calculation": ["r²SCAN DFPT permittivity and Born charges with their ground state (5 atoms, 128 k-points, 432-point k-mesh for the density and further k-points of its own for the field's response): 54 s on 4 vCPUs (Intel Xeon Platinum 8488C).", "RPA@r²SCAN dielectric matrix at one q-point with its ground state (5 atoms, 4 k-points, 702 empty bands, 150 eV screening cutoff): 6 s on 16 vCPUs (AMD EPYC).", "DD-RSH-CAM single point (5 atoms, 5×5×5 k-mesh): 12 s on 16 vCPUs (AMD EPYC).", "DD-RSH-CAM's screened stand-in single point with band energies (5 atoms, 5×5×5 k-mesh, bands at 1 k-point): 16 s on 16 vCPUs (AMD EPYC).", "r²SCAN+SOC single point with band energies (5 atoms, 5×5×5 k-mesh, with a search for the band edges over many further k-points): 14 s on 4 vCPUs (Intel Xeon Platinum 8259CL).", "DD-RSH-CAM+SOC single point (5 atoms, 5×5×5 k-mesh): 76 s on 16 vCPUs (AMD EPYC).", "DD-RSH-CAM's screened stand-in+SOC single point with band energies (5 atoms, 5×5×5 k-mesh, bands at 1 k-point): 93 s on 16 vCPUs (AMD EPYC).", "Together these used 59 vCPU-minutes."]}}